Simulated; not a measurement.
{"film": "amorphous In–Ga–Zn oxide (In:Ga:Zn = 5:1:6)", "defect": "one H in an oxygen vacancy", "series": "Single H atoms in oxygen vacancies in amorphous In–Ga–Zn oxide (In:Ga:Zn = 5:1:6), from site to site", "method": "Plane-wave PAW DFT in our DFT code, at the one k-point (¼, ¼, ¼) and at the film's own fixed lattice. r²SCAN found the structures, with the middle of a smooth cutoff at 330 eV in the searches and then at 540 eV. HSE06, DD-PBE0 and HISS are single points at those structures, at 510 eV. DD-PBE0 has 1/ε∞ = 0.256 of exact exchange, by the film's calculated ε∞, and HISS is a double range-separated hybrid. An even number of electrons was relaxed without spin, and then tested for a lower magnetic state in r²SCAN, but in the hybrids only at saddles with a narrow gap. \"HSE06, relaxed\" is no single point, but has each structure converged again in HSE06. At each charge DFT relaxed starting structures about the site, and for a full shell that stayed there a learned potential proposed more. The lowest form at the site was taken, which needn't be the lowest in the cell. Where hops were searched, it then settled, step by step, into any lower minimum that it reaches with its electrons kept, either over less than 0.2 eV or, if that minimum is no hop away, by a way no higher than its lowest hop. Values are for the settled form unless they say otherwise. Only forms with the H on metal were searched, and a hydroxyl beside trapped electrons may lie lower. Further electrons count as the defect's if a metal within 4.2 Å of the H has a good share of them, so their trap may be a new bond beside it. Some starts at −1 moved metals or an O by 1 to 3 Å to make room for one, and how fast such a form arises is unknown. The learned potential followed up only the first round of those starts, and only where that gave a new or lower form. A formation energy has the Fermi level at the conduction edge, counts O from ½O₂ and H from ½H₂ at rest, and has Kumagai and Oba's correction for a charge's images. A level (q/q′) is the Fermi level at which those charges tie. Levels are counted from the same method's conduction edge in the perfect cell, with its atoms at rest, so a negative one is in the gap and a positive one in the band. That edge is at Γ, from a 2×2×2 mesh. Electrons that spread over more than a quarter of the atoms are the band's, and give no value. Atoms' shares and charges, lengths and harmonic wavenumbers are r²SCAN's. A free energy adds the ideal gas and three modes for each atom that comes or goes, and no other change in the film's vibrations or edges. To see whether the glass itself had relaxed, each full shell's form was undone, with any missing O put back in the best of up to 25 holes. A form one hop away wasn't, and may include such a gain. It's the end of one of the lowest few hops, and others may end lower. In, Ga and Zn count as bonded to O within 2.65, 2.35 and 2.5 Å, and to H within 2.45, 2.2 and 2.25. A bond to O is broken or made if it passes that by 0.15 Å on both sides. Coordinates are in Å from the O, the vacant site, the H or the middle of two H.", "film's_making": "The film is modelled by 7 cubic, periodic and stoichiometric cells of 162 atoms, with no surface and no hydrogen of their own. A learned potential cooled each from a melt, at 10 K/ps from 1,900 to 700 K, at no pressure. 1 more of this film's cells was dropped for beginning to crystallise. r²SCAN relaxed the cells to zero pressure, though a cube keeps a shear stress of about 1 GPa, and aged them: it put a vacancy (neutral, and +2) or a proton at each O, or a hydride beside each metal atom, relaxed, undid that and relaxed again, and kept any form that was over 0.04 eV lower with no O–O or metal–metal bond. A wider search can still find lower ones. A sputtered or ALD film isn't made so, and its structure may differ.", "known_errors": "At 34 sites r²SCAN's search was repeated with twice the effort and another seed. Of their 60 forms, 49 kept their energy within 0.05 eV. Seven came out lower, by up to 0.4 eV (about 30% of r²SCAN's gap), and four higher, by up to 0.75. Forms in five compositions were relaxed again in cells eight times as large, in r²SCAN at the lower cutoff and with no new search. Some bare vacancies then gave their electrons to the band, and fell by 0.4 to 1.5 eV (30% of r²SCAN's gap or more), so the small cell can hold forms that a film wouldn't. They were all three neutral ones whose filled level lay within 0.3 eV of the conduction edge, three of 13 from there to 0.7, and seven of nine at +1 within 0.6, but none of 13 deeper forms. With electrons kept at the defect, 39 levels moved by 0.05 eV (root mean square; 4% of that gap), and 81 formation energies by 0.06, but 20 others, in which more than five atoms move over 0.5 Å, by 0.18 (15%). At the same structures, 16 r²SCAN levels differed in VASP by 0.04 eV, and 40 formation energies by 0.07 (root mean squares; 3 and 5% of the gap). From each method's conduction edge, 29 levels lay on average 0.57 eV higher in r²SCAN than in the RPA with G₀W₀'s edge, and 0.40 higher in HSE06 (19 and 14% of G₀W₀'s gap). DD-PBE0's and HISS's differed from the RPA's by 2 and 5% of it (root mean squares), though their gaps are 17% wider. Those tests were made before starts that rearrange the film were added at −1. With about twice the starts, that form's energy then stayed within 0.05 eV at 11 of 16 sites, fell at two, by up to 0.7 eV (about half of r²SCAN's gap), and rose at three, by up to 0.5. In cells eight times as large, 20 forms with two electrons trapped beside one H were relaxed again too. Five of the nine whose filled level lay over r²SCAN's conduction edge or within 0.3 eV of it gave them to the band, but none of 11 deeper ones. With their electrons kept, their levels moved by 0.05 eV (root mean square; 3% of r²SCAN's gap). ", "lab_check": "We found no measured thermodynamic level or formation energy of this defect in an amorphous film, so those and their trends with composition are unchecked. In crystalline ZnO, r²SCAN makes H on an O site a shallow donor, as is observed. Five of hydrogen's harmonic wavenumbers in crystalline ZnO and In₂O₃ were 5.3% from measured ones in r²SCAN (root mean square, with the stretches' anharmonicity taken out), which just misses our bar of 5%. This defect's two were 8% low and 5% high. HSE06's gap of amorphous InGaZnO₄ is 21% under measured ones, and DD-PBE0's and HISS's are 8 to 9% over.", "cell": {"atoms": "In30 Ga6 Zn36 O90", "side_Å": 12.76, "film's_density_g/cm³": 6.14}, "site": "cell 2, site 133 (In2Zn2), an O that was chosen at random, apart from its cell's others", "that_O_in_the_perfect_film": {"its_metals_(and_how_many_O_each_has)": "Zn at 1.94 Å (4 O), Zn at 2.02 Å (4 O), In at 2.08 Å (4 O), In at 2.16 Å (5 O)", "Bader_charge_e": -1.28, "electron's_potential_energy_over_the_mean_at_O_eV": -0.6, "atoms_within_3.5_Å_xyz": "O 0.00 0.00 0.00; Zn 1.31 -1.42 0.11; Zn 0.73 1.88 -0.06; In -2.00 -0.38 -0.42; In -0.32 0.25 2.13; O 1.32 1.61 1.80; O -1.79 1.56 1.50; O 1.73 -1.39 -1.82; O -1.09 -1.85 2.10; O -1.62 -2.28 -1.23; Zn -0.06 -1.94 -2.42; O 2.26 1.86 -1.25; O 2.78 -1.05 1.29; O -2.50 0.98 -1.88; In 1.73 0.54 -2.77; O -0.06 3.20 -1.27"}, "cell's_gap_eV": {"r²SCAN": 1.1, "HSE06": 2.17, "DD-PBE0": 2.92, "HISS": 3.07, "HSE06, relaxed": 2.24}, "calculated_static_permittivity_in_the_correction": 13.6, "charges": [{"charge": "+1", "starting_structures": "27", "hydrogen_is": "H on metal", "hydrogen": [{"nearest_O_Å": 2.643, "its_metals": "Zn at 1.69 Å (3 O), In at 2.08 Å (4 O), In at 2.15 Å (4 O)", "Bader_charge_e": -0.48}], "from_the_chosen_site_Å": 0.24, "film's_change": {"furthest_move": "Zn by 0.46 Å", "bonds_made": "1 Zn–O"}, "atoms_within_3.5_Å_xyz": "H 0.00 0.00 0.00; Zn 1.24 -1.15 0.07; In -2.04 -0.03 -0.41; In -0.30 0.40 2.09; Zn 0.61 2.53 0.04; O -1.73 1.62 1.17; O 1.64 -1.11 -1.84; O 1.28 1.74 1.74; O -1.63 -1.94 -1.18; O -1.11 -1.61 2.03; Zn -0.16 -1.68 -2.49; O 2.73 -0.83 1.21; O 2.02 2.13 -1.24; O 1.14 -2.94 0.72; In 1.65 0.81 -2.81; O -2.53 1.21 -1.98", "H's_wavenumbers_cm⁻¹": [1355, 853, 745], "formation_energy_eV": {"r²SCAN": 3.39, "HSE06": 3.42, "DD-PBE0": 3.76, "HISS": 4.08, "HSE06, relaxed": 3.46}, "of_which_the_images'_correction_in_r²SCAN_eV": 0.11, "a_lower_form_one_hop_away": {"hop": "the O about the H rearrange", "barrier_in_r²SCAN_eV": 0.51, "formation_energy_eV": {"r²SCAN": 2.84, "HSE06": 2.8, "DD-PBE0": 3.13, "HISS": 3.31, "HSE06, relaxed": 2.86}}, "to_add_for_a_free_energy_eV": {"for its O, against 0.2 bar of O₂": {"100 °C": -0.4}, "for its H, against 0.05 bar of H₂": {"100 °C": 0.3, "250 °C": 0.42}, "note": "Those two gases can't be in equilibrium together. In H₂, water sets a far lower potential for O, which wasn't calculated."}}, {"charge": "0", "starting_structures": "7, of which 4 gave electrons to the conduction band", "hydrogen_is": "H on metal", "hydrogen": [{"nearest_O_Å": 2.508, "its_metals": "Zn at 1.73 Å (3 O), In at 2.06 Å (5 O)", "Bader_charge_e": -0.48}], "trapped_electrons": {"of_the_highest_filled_level": "In with 4 O has 17% (and gains 0.37 e), Zn with 3 O has 14% (and gains 0.22 e)", "closest_of_those_metals": "In–Zn at 2.75 Å, against 3.08 in the perfect film"}, "from_the_chosen_site_Å": 1.31, "film's_change": {"furthest_move": "O by 0.59 Å", "move_over_0.5_Å": "2 O and 1 Zn", "bonds_broken": "1 Zn–O", "bonds_made": "1 Zn–O"}, "trapped_electrons'_Kohn–Sham_level_eV": {"r²SCAN": -0.21, "HSE06": -0.81, "DD-PBE0": -1.51, "HISS": -1.39, "HSE06, relaxed": -0.76}, "formation_energy_eV": {"r²SCAN": 4.67, "HSE06": 4.62, "DD-PBE0": 4.65, "HISS": 5.12, "HSE06, relaxed": 4.63}}, {"charge": "−1", "starting_structures": "82, of which 53 gave electrons to the conduction band and 4 trapped their charge elsewhere in the film", "hydrogen_is": "H on metal", "hydrogen": [{"nearest_O_Å": 2.506, "its_metals": "Zn at 1.71 Å (3 O), In at 1.83 Å (4 O)", "Bader_charge_e": -0.45}], "trapped_electrons": {"of_the_highest_filled_level": "In with 4 O has 11% (and gains 0.49 e), Zn with 3 O has 10% (and gains 0.29 e), In with 3 O has 9% (and gains 0.40 e)", "closest_of_those_metals": "In–Zn at 2.66 Å, against 3.08 in the perfect film"}, "from_the_chosen_site_Å": 1.66, "film's_change": {"furthest_move": "O by 0.89 Å", "move_over_0.5_Å": "2 O and 1 Zn", "bonds_broken": "1 Zn–O", "bonds_made": "1 In–O and 1 Zn–O"}, "atoms_within_3.5_Å_xyz": "H 0.00 0.00 0.00; Zn 0.62 1.23 1.02; In 1.07 -0.26 -1.46; O -0.49 2.46 -0.10; O 1.06 -2.24 -0.45; Zn 0.51 -2.28 1.44; O 2.23 1.62 0.00; O -0.70 -1.23 -2.42; In -2.40 -1.35 0.91; Zn -2.22 1.91 -0.80; O 0.78 0.74 2.86; O -3.00 0.03 -0.56; Zn -0.64 -2.83 -1.23; O 1.03 1.64 -2.56; In -0.83 -0.74 3.16; Ga 1.40 2.87 -1.13", "H's_wavenumbers_cm⁻¹": [1510, 1151, 635], "trapped_electrons'_Kohn–Sham_level_eV": {"r²SCAN": -0.44, "HSE06": -1.12, "DD-PBE0": -1.83, "HISS": -1.7}, "formation_energy_eV": {"r²SCAN": 4.64, "HSE06": 4.24, "DD-PBE0": 3.93, "HISS": 4.24}, "of_which_the_images'_correction_in_r²SCAN_eV": 0.06, "to_add_for_a_free_energy_eV": {"for its O, against 0.2 bar of O₂": {"100 °C": -0.4}, "for its H, against 0.05 bar of H₂": {"100 °C": 0.32}, "note": "Those two gases can't be in equilibrium together. In H₂, water sets a far lower potential for O, which wasn't calculated."}}], "level_(+1/−1)_from_the_conduction_edge_eV": {"r²SCAN": 0.62, "HSE06": 0.41, "DD-PBE0": 0.08, "HISS": 0.08}, "that_level_with_the_lower_forms_one_hop_away_eV": {"r²SCAN": 0.9, "HSE06": 0.72, "DD-PBE0": 0.4, "HISS": 0.47}, "stable_charge_at_the_conduction_edge,_before_any_hop": {"r²SCAN": "+1", "HSE06": "+1", "DD-PBE0": "+1", "HISS": "+1"}, "those_methods_agree_on_it": true, "formation_energy_of_this_site's_vacancy_with_no_H,_before_any_settling_elsewhere,_by_charge_eV": {"+2": {"r²SCAN": 4.43, "HSE06": 4.64, "DD-PBE0": 5.32, "HISS": 5.75, "HSE06, relaxed": 4.7}, "0": {"r²SCAN": 3.65, "HSE06": 3.41, "DD-PBE0": 3.43, "HISS": 3.83, "HSE06, relaxed": 3.41}}, "energy_of_filling_it_from_H₂,_for_each_H,_with_electrons_at_the_conduction_edge_eV": {"from charge 0 to +1": {"r²SCAN": -0.26, "HSE06": 0.02, "DD-PBE0": 0.33, "HISS": 0.26, "HSE06, relaxed": 0.05}, "from charge +2 to +1": {"r²SCAN": -1.04, "HSE06": -1.22, "DD-PBE0": -1.56, "HISS": -1.67, "HSE06, relaxed": -1.24}}, "notes": ["At charge 0, in r²SCAN, the highest filled level lies over the conduction edge or within 0.6 eV of it, so in a larger cell the band may take its electrons.", "At charge −1, relaxing in HSE06 led to another structure, with a move of 1.2 Å, so that has no value."], "note_on_the_runs": "A run of rough relaxations has up to four, with the time of all and the steps of the longest.", "run_times": ["rough r²SCAN relaxations of a search, in our DFT code, 15 runs (162 atoms): 50 to 305 s each on 8 vCPUs (AMD EPYC).", "relaxations with a learned potential, and not DFT, 2 runs (162 atoms): 6 to 10 s each on one shared H100.", "rough r²SCAN relaxations of a search, in our DFT code, 32 runs (162 atoms): 135 to 1,617 s each on 4 vCPUs (AMD EPYC, Intel Xeon).", "r²SCAN relaxation and single point, in our DFT code, 4 runs (162 atoms): 150 to 1,010 s each on 8 vCPUs (AMD EPYC, Intel Xeon).", "single points in HSE06, DD-PBE0, HISS, with the search for lower states, in our DFT code, 2 runs (162 atoms): 36 to 48 s each on one H200.", "HSE06 relaxation and single point, in our DFT code, 2 runs (162 atoms): 19 to 25 s each on one H200.", "r²SCAN force constants by finite differences, in our DFT code, 3 runs (162 atoms): 210 to 221 s each on 8 vCPUs (AMD EPYC).", "single points in HSE06, DD-PBE0, HISS, with the search for lower states, in our DFT code, 2 runs (162 atoms): 52 to 146 s each on one H100.", "HSE06 relaxation and single point, in our DFT code, 2 runs (162 atoms): 34 to 66 s each on one H100.", "the molecule O₂ in each method, in our DFT code (2 atoms): 66 s on one H200.", "the molecule H₂ in each method, in our DFT code (2 atoms): 73 s on one H200.", "single points in r²SCAN, HSE06, DD-PBE0, HISS, with the search for lower states, in our DFT code (162 atoms): 124 s on one H200.", "single points in HSE06, with the search for lower states, in our DFT code (162 atoms): 35 s on one H200."]}